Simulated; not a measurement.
{"formula": "ZnS", "space_group": "P3m1", "property": "refractive index and optical absorption", "method": {"name": "r²SCAN by independent particles, moved to HSE06's gap, without excitons, local fields, phonons or spin–orbit coupling", "program": "dft", "known_error": "In our tests on 54 crystals with direct gaps over 1.2 eV, it missed the refractive index measured below the gap by 3% on average, while Abbe numbers were about a quarter too high, and absorption near the edge was often only half the measured."}, "notes": ["The onsets share the error of HSE06's gap. In our tests on 150 semiconductors to which it gave 1 to 4 eV, HSE06 missed the measured gap by 0.3 eV on average, and was up to about 1 eV too narrow in ionic ones.", "The remaining notes are on the crystal's structure and ground state.", "The gap in r²SCAN is typically 20 to 30% too narrow, by our tests."], "values": {"refractive_index_at_long_wavelengths": 2.28, "electronic_permittivity": 5.21, "refractive_index_at_589_nm": 2.37, "birefringence_at_long_wavelengths": 0.004, "birefringence_at_589_nm": 0.004, "abbe_number": 20, "onset_of_direct_absorption_at_1_per_μm_eV": 3.41, "onset_above_band_gap_eV": 0.03, "onset_of_direct_absorption_at_10_per_μm_eV": 4.59, "direct_absorption_at_589_nm_per_μm": 0, "efficiency_of_an_ideal_solar_cell_0.5_μm_thick_by_direct_absorption_percent": 1.6}, "measured": ["Measured on ZnS (F-43m): electronic permittivity 5.13.", "Measured on ZnS (zincblende, F-43m): electronic permittivity 5.14.", "Measured on ZnS (phase not stated): refractive index 2.356 (Ag-activated).", "Measured on ZnS (sphalerite, F-43m): refractive index 2.37 (at 589 nm, mineral).", "Measured on ZnS (phase not stated): refractive index 2.3 (approximate).", "Measured on ZnS (wurtzite, P63mc): size of the birefringence 0.02.", "Measured on ZnS (wurtzite, P63mc): size of the birefringence 0.004 (single crystal, at 1400 nm)."], "structure": {"cell": {"a": 3.81, "c": 62.275}, "sites": [["Zn", "1a", 0, 0, 0], ["Zn", "1a", 0, 0, 0.1001], ["Zn", "1a", 0, 0, 0.25], ["Zn", "1a", 0, 0, 0.3501], ["Zn", "1a", 0, 0, 0.5], ["Zn", "1a", 0, 0, 0.65], ["Zn", "1a", 0, 0, 0.8], ["Zn", "1b", "1/3", "2/3", 0.15], ["Zn", "1b", "1/3", "2/3", 0.3], ["Zn", "1b", "1/3", "2/3", 0.45], ["Zn", "1b", "1/3", "2/3", 0.6], ["Zn", "1b", "1/3", "2/3", 0.7001], ["Zn", "1b", "1/3", "2/3", 0.85], ["Zn", "1b", "1/3", "2/3", 0.9501], ["Zn", "1c", "2/3", "1/3", 0.05], ["Zn", "1c", "2/3", "1/3", 0.2], ["Zn", "1c", "2/3", "1/3", 0.4], ["Zn", "1c", "2/3", "1/3", 0.55], ["Zn", "1c", "2/3", "1/3", 0.75], ["Zn", "1c", "2/3", "1/3", 0.9], ["S", "1a", 0, 0, 0.0375], ["S", "1a", 0, 0, 0.1375], ["S", "1a", 0, 0, 0.2874], ["S", "1a", 0, 0, 0.3875], ["S", "1a", 0, 0, 0.5375], ["S", "1a", 0, 0, 0.6875], ["S", "1a", 0, 0, 0.8375], ["S", "1b", "1/3", "2/3", 0.1875], ["S", "1b", "1/3", "2/3", 0.3376], ["S", "1b", "1/3", "2/3", 0.4875], ["S", "1b", "1/3", "2/3", 0.6374], ["S", "1b", "1/3", "2/3", 0.7375], ["S", "1b", "1/3", "2/3", 0.8874], ["S", "1b", "1/3", "2/3", 0.9875], ["S", "1c", "2/3", "1/3", 0.0876], ["S", "1c", "2/3", "1/3", 0.2375], ["S", "1c", "2/3", "1/3", 0.4375], ["S", "1c", "2/3", "1/3", 0.5875], ["S", "1c", "2/3", "1/3", 0.7875], ["S", "1c", "2/3", "1/3", 0.9375]], "relaxed_in": "r²SCAN", "starting_structure": "a calculated one from the Materials Project"}, "ground_state": {"method": "r²SCAN", "program": "dft", "energy_above_hull_meV_per_atom": 0, "magnetic_order": "none"}, "notes_on_the_results": {"notes": ["Every transition is moved up by 0.67 eV, which makes the least direct gap 3.39 eV, as in HSE06. That is also its band gap.", "The transition across r²SCAN's least direct gap, at Γ, is allowed: its Kane energy 2|p|²/m is 11.10 eV, as a mean over polarisations. That is summed over the 7 transitions within about 0.03 eV of the lowest.", "The polarisations' onsets lie close together: their spread, from where one reaches 1 per μm to where all do, is 0.02 eV.", "Up to 10 eV, the mean ε₂, smoothed by 0.1 eV, has peaks of 15 at 7.1 eV and 8.9 at 8.8 eV."]}, "run_times": {"this_property": ["HSE06 single point with band energies (40 atoms, 36 k-points, bands at 1 k-point): 81 s on 32 vCPUs (AMD EPYC).", "r²SCAN single point with independent-particle optics (40 atoms, 64 k-points, 331 bands, k·p interpolation between the k-points): 69 s on 16 vCPUs (AMD EPYC).", "r²SCAN single point with independent-particle optics (40 atoms, 64 k-points, 1 k-point for the optics, 71 empty bands): 31 s on 16 vCPUs (AMD EPYC).", "Together these used 70 vCPU-minutes."]}}